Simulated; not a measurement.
{"formula": "Tl3Y3NpSe8", "space_group": "R-3m", "property": "effective masses", "method": {"name": "r²SCAN+rVV10 without spin–orbit coupling or phonons, as the bare bands' conductivity masses, averaged over each edge's carriers at 300 K", "program": "The DFT code and BoltzTraP2 26.3.1", "known_error": "We have no test on magnets or on bands as narrow as its electrons', whose masses depend strongly on the functional, and whose real carriers often hop as small polarons."}, "notes": ["A carrier's mass is the harmonic mean over directions.", "The distance to the next band is the least at one k-point, among the states within 0.1 eV of the edge.", "The masses are averaged over magnetic domains.", "The moments are held in their order, which a real crystal may have lost at 300 K. Another order, even of nearly the same energy, can halve or double a heavy mass.", "Values are capped at 50 mₑ. A heavier mass is only rough, and the interpolation's noise can make it far too light.", "In reality an actinide's 5f bands are much changed by spin–orbit coupling and by correlation, which are left out, so the figures for any edge that is made of them are only a rough guide.", "The remaining notes are on the crystal's structure and ground state.", "A partly filled 5f shell has several states in r²SCAN, and a calculation can end in one that is up to 0.1 eV per atom above the lowest, with another gap and another ranking of the magnetic orders.", "The ground state's moments on neptunium are the spins alone, without the orbital moments that spin–orbit coupling brings. The real moments on neptunium, and their order, may be quite different, or they may vanish.", "r²SCAN puts the filled 5f levels of neptunium too high and the empty ones too low, so the real gap may be much wider than r²SCAN's.", "r²SCAN+rVV10 can choose the wrong magnetic order, or give one to a crystal that really has none."], "caution": "Some of these results are doubtful; see the notes after them.", "values": {"electron_mass_mₑ": 4.3, "electron_masses_by_direction_mₑ": {"in the ab plane": 2.9, "along c": "over 50"}, "electron_density_of_states_mass_mₑ": 6.9, "effective_density_of_conduction_states_at_300_K_per_cm3": 4.6e+20, "distance_to_the_next_conduction_band_of_its_spin_eV": 0.01, "hole_mass_mₑ": 0.37, "hole_masses_by_direction_mₑ": {"in the ab plane": 0.59, "along c": 0.21}, "hole_density_of_states_mass_mₑ": 0.4, "effective_density_of_valence_states_at_300_K_per_cm3": 6.4e+18, "distance_to_the_next_valence_band_of_its_spin_eV": 0.49}, "structure": {"cell": {"a": 8.257, "c": 23.115}, "sites": [["Tl", "9d", 0.5, 0, 0.5], ["Y", "9e", 0.5, 0, 0], ["Np", "3a", 0, 0, 0], ["Se", "6c", 0, 0, 0.2648], ["Se", "18h", 0.165, 0.835, 0.0681]], "relaxed_in": "r²SCAN+rVV10", "starting_structure": "a calculated one from the Alexandria database"}, "ground_state": {"method": "r²SCAN+rVV10", "program": "dft", "energy_above_hull_meV_per_atom": 22, "magnetic_order": "antiferromagnetic", "kind_of_order_is_decided_in_this_method": false}, "notes_on_the_results": {"notes": ["Electrons: 2.88 mₑ in the ab plane and 860 along c, with a harmonic mean of 4.31. Their density-of-states mass, with all bands and valleys, is 6.91 mₑ. At the edge's own wavevector, the next band of its spin lies 0.09 eV higher. Among the states within 0.1 eV of the edge, that vertical distance falls to about 0.01 eV.", "The gap of these bands, 0.70 eV, is well under HSE06's, 1.32, so a light band's mass is probably too light.", "The magnetic cell is twice as large as the crystal's primitive cell. That folds the bands, so the next band can be the same one, brought from another wavevector.", "The remaining notes are on the crystal's structure and ground state.", "The magnetic order is undecided, since the states that were compared may fill their orbitals differently.", "The ground state's band edges weren't searched for again with spin–orbit coupling, so its gap with that may be too wide."]}, "run_times": {"this_property": ["r²SCAN+rVV10 single point with band energies, 7 runs (30 atoms, 50 k-points, spin-polarised): from 3.9 min (bands at 1 k-point) to 22 min (bands at 320 k-points) on 16 vCPUs (Intel Xeon), summing to 97 min.", "BoltzTraP2, band interpolation and Boltzmann transport (30 atoms, 12 bands, 621 irreducible k-points): 17 s on 4 vCPUs (AMD EPYC).", "Together these used 26 vCPU-hours."]}}